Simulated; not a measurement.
{"formula": "SrPdZn2", "space_group": "R-3m", "property": "optical response and colour of a metal", "method": {"name": "r²SCAN", "program": "dft", "known_error": "In our tests on 21 metals, its reflectance near 633 nm missed the measured one by 4 percentage points in the median, but by 19 to 28 in copper, TiN and AuAl₂, and in an earlier test by 38 in VN."}, "notes": ["The spectrum is that of independent particles, without local fields or spin–orbit coupling. The free electrons' damping isn't calculated, but taken as 0.1 eV. The transitions between bands are smeared by 0.1 eV, and their lifetimes, which would smooth peaks and dips, are left out.", "A reflectance is a flat surface's at normal incidence, and the colour is that of its mirror reflection in daylight. They and ε are means over polarisations. The film is free-standing and has that mean ε, and the sunlight is AM1.5G. The sphere is far smaller than the wavelength, and a value for a range is a mean over photon energy.", "The lowest plasmon is taken as the first energy at which ε₁ rises through zero with an ε₂ under 2, or under 5 if that zero is sharp. The strongest peak of energy loss can lie far higher."], "structure": {"cell": {"a": 4.372, "c": 16.145}, "sites": [["Sr", "3a", 0, 0, 0], ["Pd", "3b", 0, 0, 0.5], ["Zn", "6c", 0, 0, 0.1957]], "relaxed_in": "r²SCAN", "starting_structure": "a calculated one from the Alexandria database"}, "values": {"unscreened_plasma_energy_of_free_electrons_eV": 5.55, "least_unscreened_plasma_energy_over_polarisations_eV": 3.07, "polarisation_of_plasmon_and_onset": "across c", "lowest_plasmon_eV": 7.03, "interband_onset_eV": null, "reflectance_percent": {"450 nm": 48, "550 nm": 63, "633 nm": 70, "650 nm": 71}, "permittivity_at_633_nm": {"ε1": -9.6, "ε2": 7.0}, "interband_ε2": {"0.5 eV": 37, "0.75 eV": 44, "1 eV": 21, "1.25 eV": 12, "1.5 eV": 11, "2 eV": 6.2, "3 eV": 5.8, "5 eV": 3.6}, "plasmonic_quality_−ε1/ε2_at_633_nm": 1.4, "colour_CIELAB": {"L*": 84, "a*": -1, "b*": 14, "C*": 14}, "sunlight_absorbed_by_an_opaque_piece_percent": 33, "daylight_through_a_10_nm_film_percent": 53, "width_of_hyperbolic_range_eV": 0.0, "absorption_of_a_small_sphere_in_water_um2_per_um3": {"400 to 700 nm": 36, "700 to 1350 nm": 4.2}, "mean_interband_ε2_from_800_to_2500_nm": 25}, "ground_state": {"method": "r²SCAN", "program": "dft", "energy_above_hull_meV_per_atom": 17, "magnetic_order": "none"}, "notes_on_the_results": {"notes": ["The free electrons' plasma energy is 5.55 eV (6.4 across c and 3.1 along c). The plasmon is given for light polarised across c, where the crystal conducts best. That polarisation's ε₁ first rises through zero at 4.18 eV, but with an ε₂ of 3.7 that is too damped to count as a plasmon. With such a loss a zero counts only if its width is under a fifth of its energy, and this one's width is 1.39 eV. The lowest zero that is sharp, or has little loss, is the plasmon at 7.03 eV. By axis, the lowest plasmons are: 7.03 eV (a zero at 4.18 eV is too damped) across c and none under 8 eV (a zero at 1.02 eV is too damped) along c.", "Up to 8 eV, the mean ε₂ of the transitions between bands has local peaks of 5.8 at 3.0 eV, 5.1 at 4.4 eV and 4.9 at 5.6 eV. For light polarised across c, the ε₂ of the transitions between bands is already over 1 at 0.3 eV, the lowest energy that is looked at, so no onset is given. A clear window, in which it stays under 1 just above the plasmon, is looked for only where the plasmon lies under 5 eV.", "At 633 nm, by axis, ε is −13 + 5.7i across c and −2.0 + 9.4i along c. Depending on the polarisation, it reflects 82% across c and 46% along c, a contrast of 36 points.", "Between 0.5 and 5 eV, a small sphere of it in water absorbs with its most prominent peak at 3.88 eV, where its cross-section for each volume is 79 μm² per μm³ and ε is −1.9 + 3.6i for the polarisation that absorbs most. The sphere's plasmon needs ε₁ near −3.5 and a small ε₂.", "From 4.39 eV to 5.62 eV, ε₁ is negative for one polarisation and positive for another, and that is the widest of several such stretches. But to count as hyperbolic it has to be larger in size than ε₂ in both, and no such range is 0.05 eV wide. Within that stretch it comes nearest at 4.76 eV, where ε is −2.0 + 3.9i across c and 2.5 + 3.3i along c."]}, "run_times": {"this_property": ["r²SCAN single point with independent-particle optics (4 atoms, 700 k-points, 175-point k-mesh for the optics, 63 bands, k·p interpolation between the k-points): 41 s on 4 vCPUs (Intel Xeon)."]}}